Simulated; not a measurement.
{"formula": "Ce5Tl3", "space_group": "I4/mcm", "property": "electric field gradients and quadrupole couplings", "method": {"name": "r²SCAN", "program": "dft", "known_error": "In our tests on 74 crystals, none a known magnet or with a U, 83 quadrupole couplings lay typically 10% from the measured ones, but small ones can be far off, and in four salts with nearly degenerate d orbitals Fe's Mössbauer splittings were mostly 1.6 to 3 times too large."}, "notes": ["Spin–orbit coupling is left out, which can move the gradients at and beside Ce and Tl. In our tests it moved some heavy elements' by next to nothing, and Bi's in Bi₂Se₃ by over half.", "The gradients are those of the magnetic state, whose order, uneven filling of the orbitals or slight distortion can give a site a gradient or an asymmetry that the structure's symmetry forbids.", "The remaining notes are on the crystal's structure and ground state.", "r²SCAN leaves the 4f electron of trivalent Ce at the Fermi level, which can make an insulator a metal. A partly filled 4f shell has several states in r²SCAN, and a calculation can end in one that is up to 0.1 eV per atom above the lowest.", "r²SCAN can give a metal moments that are too large, or that the real one lacks, and can choose the wrong order."], "caution": "Some of these results are doubtful; see the notes after them.", "structure": {"cell": {"a": 12.742, "c": 6.167}, "sites": [["Ce", "4b", 0, 0.5, 0.25], ["Ce", "16k", 0.0866, 0.222, 0], ["Tl", "4a", 0, 0, 0.25], ["Tl", "8h", 0.1598, 0.6598, 0]], "relaxed_in": "r²SCAN", "starting_structure": "a calculated one from the Open Quantum Materials Database"}, "values": {"sites": null}, "ground_state": {"method": "r²SCAN", "program": "dft", "energy_above_hull_meV_per_atom": 0, "magnetic_order": "ferromagnetic"}, "notes_on_the_results": {"notes": ["The gradients are for atoms at rest. Vzz is the tensor's principal value of largest size, in 10²¹ V/m², and η its asymmetry. A site's number counts its element's sites in the structure's order. None is given as a value, since a gradient at Tl didn't settle.", "At Tl1, Vzz = +38.0 along c (towards a neighbouring Tl) and η = 0.", "The gradient at Tl2 didn't settle, since its Vzz of about +4.87 changes by 3.17 on a coarser mesh of k-points.", "By Löwdin's projections, Tl1's p orbital along the axis of Vzz holds 0.61 electrons, and the two across it 0.86 each on average. These counts move charge from anions to cations, so they compare only between sites with like neighbours, and to about 0.03 electron. In our tests such counts followed large changes of a gradient, but not always those of about 10%.", "Vzz at other sites: Ce1 +16.2, Ce2 −7.80. Vzz at Ce is unsure, since the f shell may be partly filled, and this calculation can't be relied on for which of its orbitals are filled.", "At another element's site that isn't called unsure, a coarser mesh of k-points may change the gradient by up to a quarter, or by 0.04 × 10²¹ V/m² where it is small.", "The remaining notes are on the crystal's structure and ground state.", "Learned potentials relaxed some other structures of this formula and put them higher, and DFT didn't calculate them, so one may still be lower."]}, "run_times": {"this_property": ["r²SCAN single point with electric field gradients, 2 runs (16 atoms, spin-polarised): 3.0 min (180 k-points) and 5.8 min (375 k-points) on 16 vCPUs (AMD EPYC).", "r²SCAN single point (16 atoms, 180 k-points, spin-polarised): 3.8 min on 16 vCPUs (AMD EPYC).", "Together these used 3.4 vCPU-hours."]}}